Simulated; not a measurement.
{"formula": "Ca6PdSi2", "space_group": "P-62m", "property": "electric field gradients and quadrupole couplings", "method": {"name": "r²SCAN", "program": "our DFT code", "known_error": "In our tests on 74 crystals, none a known magnet or with a U, 83 quadrupole couplings lay typically 10% from the measured ones, but small ones can be far off, and in four salts with nearly degenerate d orbitals Fe's Mössbauer splittings were mostly 1.6 to 3 times too large."}, "notes": ["The gradients are for atoms at rest. Vzz is the tensor's principal value of largest size. A coupling is the size of eQVzz/h, for the isotope's tabulated quadrupole moment Q (Stone, IAEA, INDC(NDS)-0833, 2021). A site's number counts its element's sites in the structure's order.", "The gradient at Pd is what is left of large parts that cancel. In our repeats of gradients over 0.3 × 10²¹ V/m² that passed our other checks, our DFT code's and VASP's sizes differed by over a quarter at 3 of 36 sites of Pd and 12 of 55 of Pt.", "The gradients are those of the magnetic state, whose order, uneven filling of the orbitals or slight distortion can give a site a gradient or an asymmetry that the structure's symmetry forbids. Where it makes a site's atoms differ, the largest is given. An NQR line leaves out the hyperfine field of that order, which would split it.", "The remaining notes are on the crystal's structure and ground state.", "r²SCAN can give a metal moments that are too large, or that the real one lacks, and can choose the wrong order."], "caution": "Some of these results are doubtful; see the notes after them.", "values": {"sites": {"Ca1": {"Vzz_1e21_V_per_m2": 2.57, "asymmetry": 0.3, "Vzz_axis": "at right angles to c (towards a neighbouring Pd)", "isotope": "43Ca", "quadrupole_coupling_size_MHz": 2.54, "highest_NQR_line_MHz": 0.539}, "Ca2": {"Vzz_1e21_V_per_m2": 1.34, "asymmetry": 0.09, "Vzz_axis": "along c", "isotope": "43Ca", "quadrupole_coupling_size_MHz": 1.32, "highest_NQR_line_MHz": 0.283}, "Pd": {"Vzz_1e21_V_per_m2": 6.5, "asymmetry": 0.0, "isotope": "105Pd", "quadrupole_coupling_size_MHz": 104, "highest_NQR_line_MHz": 31.1}, "Si": {"Vzz_1e21_V_per_m2": 0.97, "asymmetry": 0.0}}}, "structure": {"cell": {"a": 7.943, "c": 4.533}, "sites": [["Ca", "3f", 0.4191, 0, 0], ["Ca", "3g", 0.7423, 0, 0.5], ["Pd", "1a", 0, 0, 0], ["Si", "2d", "1/3", "2/3", 0.5]], "relaxed_in": "r²SCAN", "starting_structure": "a calculated one from the Open Quantum Materials Database"}, "ground_state": {"method": "r²SCAN", "program": "our DFT code", "energy_above_hull_meV_per_atom": 105, "magnetic_order": "ferromagnetic", "kind_of_order_is_decided_in_this_method": false}, "notes_on_the_results": {"notes": ["At Pd and Si, a coarser mesh of k-points may change the gradient by up to a quarter, or by 0.04 × 10²¹ V/m² where it is small.", "The remaining notes are on the crystal's structure and ground state.", "The magnetic order is undecided, since the lowest states are too close to rank with confidence."]}, "run_times": {"this_property": ["Our DFT code, r²SCAN single point with electric field gradients, 2 runs (18 atoms, spin-polarised): 71 s (448 k-points) and 2.2 min (294 k-points) on 16 vCPUs (AMD EPYC)."]}}